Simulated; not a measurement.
{"material": "amorphous BeO on Ge", "family": "amorphous insulators on silicon, germanium and other cubic channels", "design": {"channel": "Ge", "host": "Be", "guest": null, "share": 0.5, "nitrogen": 0}, "what": "one periodic stack of amorphous BeO and Ge(001), with two interfaces", "formula": "Be93Ge88O109", "method": "A stack is periodic, with two abrupt interfaces on Ge(001), and has no native oxide, interlayer, hydrogen or fixed charge. The insulator has just enough extra anions to take the electrons of the faces' cut bonds. The insulator was melted and quenched between the faces by the learned potential PET-MAD, with every mass set to 25 u, under restraints that keep the channel whole, its back bonds free of anions, the anions apart and the film unpolarised. Then r²SCAN relaxed it for up to about eight steps at one k-point, with the channel's inner planes held, and lined up the two sides by the potentials at their atoms. The insulator's edges are medians over 6 cells of the glass alone, which PET-MAD quenched and r²SCAN relaxed. They are from PBE0 with 1/ε∞ of exact exchange, in one snapshot of PET-MAD's zero-point and 300 K vibrations. The channel's edges are HSE06's at r²SCAN's lattice, with the valence edge raised as spin–orbit coupling raises r²SCAN's. The code is our DFT code, but for the channel's lattice and spin–orbit shift and the glass's ε∞, which are VASP's.", "check_against_measurements": {"summary": "This method failed its check, against internal photoemission from one group on 12 channels and photoemission from seven groups on silicon. Between channels, a change in the insulator's conduction edge over the channel's valence edge was 0.68 eV off (root mean square), where 0.5 was allowed and predicting no change gives 0.70. A change of insulator was 0.69 eV off for electrons, against 0.64, and 0.87 for holes, against 0.92. Without silica, both were about twice as far off as predicting no change. Against internal photoemission, the conduction edges of insulators other than silica lay 0.5 eV too low on silicon, on average, and 0.5 eV too high on germanium. Barriers for holes were 0.7 eV too high on average, and Al₂O₃'s and HfO₂'s on silicon 0.9 to 2.3 eV too high. Nine of the alloy channels weren't compared, SiGe among them. The channel's gap, which the barrier for electrons subtracts, is unchecked, as are the density, the permittivity and the bonds.", "properties": {}}, "caveats": ["The potential feels no long-range field, and it sets where the ions near the interface end up, and so the interface's dipole. Melting eight pairs again in r²SCAN moved their mean barriers by up to 0.7 eV, and the standard errors leave that out.", "A stack has a gap if r²SCAN gives it over 0.3 eV at its one k-point. The others are averaged in, and the mean is unsound if they are the majority.", "By our own rule, a cell is partly crystallised if its cations' strongest Bragg peak is over half a perfect crystal's. Glassy ones have 0.15 to 0.4 of it, and some lie between.", "The hybrid's gaps of these glasses can miss those of real films by about 2 eV either way. Silica's is 9.9 eV against a measured 8.9 (Afanas'ev and Stesmans, 2000)."], "this_stack": {"electron_barrier_ev": 3.981, "hole_barrier_ev": 3.736, "r2scan_gap_at_one_k_point_ev": 0.881}, "mean_of_all_stacks": {"electron_barrier_ev": 4.062, "hole_barrier_ev": 3.655, "percent_with_a_gap": 100.0}, "partly_crystallised": false, "strongest_bragg_peak_of_the_cations": 0.141, "mean_atom_of_the_channel_faces": {"bonds_to_insulator_anions": 2.0, "bonds_to_insulator_cations": 0.125, "bonds_along_the_face": 0.0, "share_with_under_four_bonds": 0.0}, "largest_force_left_ev_angstrom": 0.11, "quench_ps": 14.7, "structure_from_learned_potential": {"lattice_angstrom": [[11.361, 0.0, 0.0], [0.0, 11.361, 0.0], [0.0, 0.0, 30.715]], "sites_fractional": [["Ge", 0.0018, 0.9881, 0.4679], ["Ge", 0.2599, 0.2746, 0.4633], ["Ge", 0.997, 0.4655, 0.4619], ["Ge", 0.2734, 0.7942, 0.465], ["Ge", 0.4904, 0.9914, 0.4638], ["Ge", 0.7628, 0.2807, 0.4632], ["Ge", 0.5175, 0.5236, 0.4566], ["Ge", 0.7448, 0.7294, 0.4568], ["Ge", 0.1228, 0.3615, 0.4117], ["Ge", 0.3796, 0.1327, 0.4191], ["Ge", 0.134, 0.8903, 0.4152], ["Ge", 0.3667, 0.6356, 0.4193], ["Ge", 0.6292, 0.3821, 0.412], ["Ge", 0.8664, 0.1152, 0.4227], ["Ge", 0.6255, 0.8762, 0.4171], ["Ge", 0.8936, 0.6215, 0.4166], ["Ge", 0.9902, 0.2383, 0.371], ["Ge", 0.2569, 0.0114, 0.3699], ["Ge", 0.0091, 0.7556, 0.3712], ["Ge", 0.248, 0.5016, 0.3715], ["Ge", 0.5026, 0.2521, 0.3703], ["Ge", 0.7476, 0.0011, 0.3714], ["Ge", 0.498, 0.7503, 0.3712], ["Ge", 0.7592, 0.5066, 0.3691], ["Ge", 0.125, 0.125, 0.3236], ["Ge", 0.375, 0.375, 0.3236], ["Ge", 0.125, 0.625, 0.3236], ["Ge", 0.375, 0.875, 0.3236], ["Ge", 0.625, 0.125, 0.3236], ["Ge", 0.875, 0.375, 0.3236], ["Ge", 0.625, 0.625, 0.3236], ["Ge", 0.875, 0.875, 0.3236], ["Ge", 0.0, 0.0, 0.2774], ["Ge", 0.25, 0.25, 0.2774], ["Ge", 0.0, 0.5, 0.2774], ["Ge", 0.25, 0.75, 0.2774], ["Ge", 0.5, 0.0, 0.2774], ["Ge", 0.75, 0.25, 0.2774], ["Ge", 0.5, 0.5, 0.2774], ["Ge", 0.75, 0.75, 0.2774], ["Ge", 0.125, 0.375, 0.2312], ["Ge", 0.375, 0.125, 0.2312], ["Ge", 0.125, 0.875, 0.2312], ["Ge", 0.375, 0.625, 0.2312], ["Ge", 0.625, 0.375, 0.2312], ["Ge", 0.875, 0.125, 0.2312], ["Ge", 0.625, 0.875, 0.2312], ["Ge", 0.875, 0.625, 0.2312], ["Ge", 0.0, 0.25, 0.1849], ["Ge", 0.25, 0.0, 0.1849], ["Ge", 0.0, 0.75, 0.1849], ["Ge", 0.25, 0.5, 0.1849], ["Ge", 0.5, 0.25, 0.1849], ["Ge", 0.75, 0.0, 0.1849], ["Ge", 0.5, 0.75, 0.1849], ["Ge", 0.75, 0.5, 0.1849], ["Ge", 0.125, 0.125, 0.1387], ["Ge", 0.375, 0.375, 0.1387], ["Ge", 0.125, 0.625, 0.1387], ["Ge", 0.375, 0.875, 0.1387], ["Ge", 0.625, 0.125, 0.1387], ["Ge", 0.875, 0.375, 0.1387], ["Ge", 0.625, 0.625, 0.1387], ["Ge", 0.875, 0.875, 0.1387], ["Ge", 0.005, 0.9976, 0.0926], ["Ge", 0.2573, 0.2483, 0.0912], ["Ge", 0.0019, 0.502, 0.0929], ["Ge", 0.2617, 0.7426, 0.094], ["Ge", 0.5056, 0.9991, 0.092], ["Ge", 0.7537, 0.2472, 0.0927], ["Ge", 0.5003, 0.5032, 0.0897], ["Ge", 0.7457, 0.7551, 0.0903], ["Ge", 0.1416, 0.3864, 0.0483], ["Ge", 0.3946, 0.1312, 0.0454], ["Ge", 0.1478, 0.879, 0.0529], ["Ge", 0.3811, 0.6316, 0.0405], ["Ge", 0.6354, 0.3807, 0.0474], ["Ge", 0.8817, 0.1218, 0.0466], ["Ge", 0.6268, 0.8841, 0.041], ["Ge", 0.8825, 0.6369, 0.0481], ["Ge", 0.9953, 0.2754, 0.0093], ["Ge", 0.2687, 0.0009, 0.0049], ["Ge", 0.039, 0.7431, 0.0095], ["Ge", 0.2363, 0.5248, 0.9954], ["Ge", 0.5423, 0.2378, 0.9992], ["Ge", 0.7533, 0.0157, 0.995], ["Ge", 0.4805, 0.7836, 0.992], ["Ge", 0.7734, 0.4962, 0.0039], ["O", 0.8126, 0.8939, 0.5695], ["O", 0.3973, 0.3082, 0.6682], ["O", 0.3673, 0.6189, 0.7833], ["O", 0.7874, 0.7856, 0.7473], ["Be", 0.0701, 0.8497, 0.6583], ["Be", 0.0576, 0.4668, 0.6193], ["Be", 0.7274, 0.6543, 0.7402], ["Be", 0.7388, 0.896, 0.8385], ["Be", 0.198, 0.8232, 0.8605], ["Be", 0.7232, 0.3883, 0.6456], ["Be", 0.4549, 0.4392, 0.8332], ["O", 0.0142, 0.1036, 0.7131], ["O", 0.0703, 0.0927, 0.594], ["O", 0.1665, 0.1865, 0.8934], ["Be", 0.8734, 0.8175, 0.5364], ["Be", 0.7666, 0.2477, 0.7913], ["O", 0.6903, 0.5871, 0.8744], ["O", 0.9927, 0.4905, 0.6639], ["Be", 0.4764, 0.4112, 0.6821], ["O", 0.1872, 0.3976, 0.6381], ["Be", 0.6161, 0.8386, 0.6675], ["O", 0.2252, 0.7695, 0.7501], ["Be", 0.6314, 0.1794, 0.9249], ["O", 0.1301, 0.5656, 0.5925], ["O", 0.4346, 0.2707, 0.5312], ["O", 0.1995, 0.1621, 0.6676], ["O", 0.0064, 0.8255, 0.9634], ["O", 0.2964, 0.2024, 0.5978], ["O", 0.6677, 0.2887, 0.513], ["O", 0.3505, 0.5751, 0.629], ["O", 0.5928, 0.7038, 0.6591], ["Be", 0.4772, 0.0228, 0.8846], ["O", 0.7744, 0.3657, 0.8228], ["Be", 0.7285, 0.6391, 0.5441], ["O", 0.8146, 0.3797, 0.6893], ["O", 0.8445, 0.7831, 0.8307], ["O", 0.1196, 0.286, 0.7949], ["Be", 0.7045, 0.3219, 0.7089], ["Be", 0.6054, 0.1675, 0.7727], ["Be", 0.0556, 0.3643, 0.7618], ["Be", 0.5544, 0.8046, 0.7501], ["O", 0.5277, 0.2707, 0.9434], ["Be", 0.272, 0.2803, 0.6464], ["Be", 0.2579, 0.496, 0.604], ["Be", 0.51, 0.6579, 0.6956], ["Be", 0.8999, 0.0959, 0.7414], ["Be", 0.0927, 0.696, 0.5909], ["Be", 0.6636, 0.5536, 0.8249], ["O", 0.4589, 0.8365, 0.7839], ["O", 0.8876, 0.3909, 0.9886], ["O", 0.1979, 0.884, 0.9043], ["O", 0.522, 0.477, 0.5127], ["Be", 0.255, 0.8678, 0.6087], ["Be", 0.3846, 0.7056, 0.6311], ["O", 0.9573, 0.4542, 0.776], ["Be", 0.281, 0.5027, 0.7915], ["O", 0.3573, 0.0596, 0.9054], ["O", 0.9866, 0.6963, 0.7652], ["O", 0.8981, 0.1912, 0.5675], ["O", 0.3194, 0.419, 0.4782], ["Be", 0.2815, 0.1399, 0.8765], ["O", 0.0896, 0.8256, 0.8284], ["O", 0.0849, 0.4919, 0.5098], ["O", 0.1352, 0.8018, 0.6172], ["Be", 0.8057, 0.4608, 0.586], ["O", 0.8084, 0.0231, 0.8592], ["Be", 0.8349, 0.4663, 0.7951], ["O", 0.1727, 0.0944, 0.979], ["Be", 0.0681, 0.923, 0.921], ["O", 0.191, 0.753, 0.51], ["Be", 0.8529, 0.5234, 0.6733], ["O", 0.6617, 0.1412, 0.9792], ["O", 0.4577, 0.0008, 0.8325], ["O", 0.5892, 0.8959, 0.7138], ["O", 0.1601, 0.9216, 0.6871], ["O", 0.0292, 0.2707, 0.953], ["O", 0.9703, 0.8578, 0.4998], ["O", 0.3736, 0.7297, 0.6846], ["Be", 0.0611, 0.7652, 0.5176], ["Be", 0.4906, 0.0149, 0.7083], ["O", 0.3377, 0.3895, 0.8042], ["Be", 0.0475, 0.137, 0.8774], ["Be", 0.589, 0.0195, 0.5515], ["O", 0.8202, 0.625, 0.7028], ["Be", 0.8524, 0.718, 0.7866], ["O", 0.551, 0.5073, 0.8028], ["Be", 0.0699, 0.9572, 0.8083], ["Be", 0.3306, 0.5843, 0.6801], ["Be", 0.8752, 0.9639, 0.6808], ["Be", 0.4081, 0.1009, 0.804], ["Be", 0.6056, 0.5878, 0.9286], ["Be", 0.8952, 0.1045, 0.8335], ["O", 0.8015, 0.959, 0.9468], ["Be", 0.4229, 0.8669, 0.8406], ["O", 0.0106, 0.0564, 0.9189], ["O", 0.8697, 0.0348, 0.6384], ["O", 0.6044, 0.3449, 0.6734], ["O", 0.7257, 0.2428, 0.8912], ["O", 0.1595, 0.5531, 0.7818], ["O", 0.4556, 0.5274, 0.7061], ["Be", 0.5105, 0.2331, 0.6678], ["O", 0.6903, 0.6995, 0.585], ["Be", 0.9526, 0.3565, 0.6793], ["Be", 0.2097, 0.6295, 0.743], ["O", 0.6334, 0.6246, 0.4648], ["Be", 0.9566, 0.1275, 0.6205], ["Be", 0.5469, 0.2146, 0.517], ["O", 0.8134, 0.0048, 0.7241], ["Be", 0.0276, 0.5687, 0.7754], ["Be", 0.5686, 0.8149, 0.9044], ["O", 0.2011, 0.2707, 0.5173], ["O", 0.2988, 0.4277, 0.5591], ["Be", 0.1304, 0.4523, 0.6837], ["Be", 0.3581, 0.6448, 0.8352], ["O", 0.9583, 0.872, 0.8929], ["O", 0.5603, 0.081, 0.5049], ["Be", 0.3762, 0.5231, 0.9138], ["Be", 0.7625, 0.7154, 0.8744], ["Be", 0.1101, 0.1541, 0.939], ["Be", 0.0788, 0.2063, 0.6883], ["O", 0.9966, 0.6923, 0.5533], ["O", 0.5813, 0.6724, 0.742], ["Be", 0.2584, 0.022, 0.6742], ["Be", 0.8048, 0.546, 0.9085], ["O", 0.5826, 0.8806, 0.5488], ["Be", 0.4699, 0.8848, 0.5763], ["O", 0.1146, 0.6207, 0.9877], ["Be", 0.2529, 0.2833, 0.8091], ["O", 0.5358, 0.1024, 0.6676], ["O", 0.9519, 0.441, 0.5825], ["O", 0.3802, 0.897, 0.487], ["Be", 0.3074, 0.2761, 0.5551], ["Be", 0.9211, 0.7802, 0.9278], ["O", 0.3108, 0.1678, 0.8256], ["Be", 0.8423, 0.3187, 0.8712], ["O", 0.5603, 0.7282, 0.9454], ["O", 0.7547, 0.5221, 0.6318], ["Be", 0.9633, 0.8139, 0.8497], ["Be", 0.209, 0.4205, 0.5188], ["Be", 0.7323, 0.9152, 0.7479], ["Be", 0.029, 0.5442, 0.5544], ["O", 0.4491, 0.8676, 0.892], ["Be", 0.7638, 0.202, 0.578], ["Be", 0.6467, 0.4268, 0.5259], ["O", 0.7658, 0.3243, 0.6026], ["Be", 0.3316, 0.9265, 0.9177], ["O", 0.7201, 0.5372, 0.9531], ["Be", 0.8831, 0.9919, 0.9066], ["O", 0.4772, 0.0257, 0.5873], ["Be", 0.6855, 0.8348, 0.5786], ["O", 0.4991, 0.0857, 0.7618], ["Be", 0.1857, 0.1165, 0.616], ["Be", 0.6499, 0.2988, 0.8501], ["O", 0.5312, 0.3556, 0.8638], ["O", 0.3602, 0.9676, 0.7036], ["O", 0.8798, 0.3734, 0.4804], ["Be", 0.4955, 0.5711, 0.7633], ["O", 0.2708, 0.0, 0.6206], ["O", 0.069, 0.337, 0.7119], ["O", 0.8869, 0.1702, 0.7849], ["O", 0.9434, 0.2259, 0.8585], ["O", 0.3104, 0.7755, 0.836], ["Be", 0.7796, 0.9841, 0.6054], ["O", 0.9464, 0.8392, 0.6811], ["O", 0.6731, 0.8215, 0.8749], ["O", 0.3646, 0.8933, 0.9726], ["O", 0.0542, 0.9247, 0.7622], ["Be", 0.8876, 0.7434, 0.7127], ["Be", 0.4056, 0.4074, 0.5232], ["O", 0.3763, 0.5461, 0.8645], ["Be", 0.0892, 0.7945, 0.772], ["O", 0.5015, 0.5019, 0.9315], ["O", 0.0398, 0.0693, 0.8302], ["Be", 0.5883, 0.0418, 0.6248], ["Be", 0.6794, 0.6394, 0.628], ["Be", 0.0181, 0.2105, 0.8123], ["O", 0.21, 0.5564, 0.7017], ["O", 0.272, 0.4933, 0.9426], ["O", 0.687, 0.2512, 0.7483], ["Be", 0.3371, 0.7626, 0.7821], ["O", 0.6591, 0.9165, 0.6299], ["O", 0.5968, 0.0723, 0.8969], ["O", 0.3748, 0.8073, 0.5979], ["Be", 0.2929, 0.8438, 0.7064], ["O", 0.7404, 0.5045, 0.5443], ["Be", 0.5375, 0.9652, 0.7923], ["Be", 0.9378, 0.3696, 0.9394], ["O", 0.9736, 0.2559, 0.6436], ["O", 0.0475, 0.09, 0.5048], ["Be", 0.5248, 0.3788, 0.9128], ["Be", 0.012, 0.1237, 0.5509], ["Be", 0.3645, 0.0831, 0.6009], ["Be", 0.0759, 0.9845, 0.7198], ["O", 0.6574, 0.179, 0.8195], ["O", 0.6822, 0.0938, 0.5846], ["O", 0.8794, 0.4271, 0.9014], ["Be", 0.6954, 0.1119, 0.8649], ["O", 0.769, 0.5889, 0.7895], ["O", 0.7874, 0.7288, 0.5118], ["Be", 0.9172, 0.3064, 0.5977], ["O", 0.67, 0.9314, 0.7941], ["O", 0.8594, 0.6754, 0.9102]]}, "structure_after_r2scan": {"lattice_angstrom": [[11.361, 0.0, 0.0], [0.0, 11.361, 0.0], [0.0, 0.0, 30.715]], "sites_fractional": [["Ge", 0.9937, 0.9766, 0.4669], ["Ge", 0.2499, 0.2663, 0.459], ["Ge", 0.9857, 0.4576, 0.4587], ["Ge", 0.2626, 0.7846, 0.4625], ["Ge", 0.4794, 0.9799, 0.4616], ["Ge", 0.7535, 0.2721, 0.4607], ["Ge", 0.5087, 0.5159, 0.4546], ["Ge", 0.7331, 0.7196, 0.4557], ["Ge", 0.1151, 0.3575, 0.4091], ["Ge", 0.3754, 0.1269, 0.418], ["Ge", 0.1279, 0.8865, 0.414], ["Ge", 0.3598, 0.6281, 0.4184], ["Ge", 0.6245, 0.3784, 0.4109], ["Ge", 0.86, 0.1067, 0.423], ["Ge", 0.6209, 0.8708, 0.4167], ["Ge", 0.8858, 0.6184, 0.4163], ["Ge", 0.9835, 0.2322, 0.3697], ["Ge", 0.2527, 0.0071, 0.3688], ["Ge", 0.0043, 0.7517, 0.3704], ["Ge", 0.2437, 0.4974, 0.3701], ["Ge", 0.4988, 0.2482, 0.3692], ["Ge", 0.7429, 0.9964, 0.3702], ["Ge", 0.4936, 0.7452, 0.3706], ["Ge", 0.7552, 0.5029, 0.3681], ["Ge", 0.125, 0.125, 0.3236], ["Ge", 0.375, 0.375, 0.3236], ["Ge", 0.125, 0.625, 0.3236], ["Ge", 0.375, 0.875, 0.3236], ["Ge", 0.625, 0.125, 0.3236], ["Ge", 0.875, 0.375, 0.3236], ["Ge", 0.625, 0.625, 0.3236], ["Ge", 0.875, 0.875, 0.3236], ["Ge", 0.0, 0.0, 0.2774], ["Ge", 0.25, 0.25, 0.2774], ["Ge", 0.0, 0.5, 0.2774], ["Ge", 0.25, 0.75, 0.2774], ["Ge", 0.5, 0.0, 0.2774], ["Ge", 0.75, 0.25, 0.2774], ["Ge", 0.5, 0.5, 0.2774], ["Ge", 0.75, 0.75, 0.2774], ["Ge", 0.125, 0.375, 0.2312], ["Ge", 0.375, 0.125, 0.2312], ["Ge", 0.125, 0.875, 0.2312], ["Ge", 0.375, 0.625, 0.2312], ["Ge", 0.625, 0.375, 0.2312], ["Ge", 0.875, 0.125, 0.2312], ["Ge", 0.625, 0.875, 0.2312], ["Ge", 0.875, 0.625, 0.2312], ["Ge", 0.0, 0.25, 0.1849], ["Ge", 0.25, 0.0, 0.1849], ["Ge", 0.0, 0.75, 0.1849], ["Ge", 0.25, 0.5, 0.1849], ["Ge", 0.5, 0.25, 0.1849], ["Ge", 0.75, 0.0, 0.1849], ["Ge", 0.5, 0.75, 0.1849], ["Ge", 0.75, 0.5, 0.1849], ["Ge", 0.125, 0.125, 0.1387], ["Ge", 0.375, 0.375, 0.1387], ["Ge", 0.125, 0.625, 0.1387], ["Ge", 0.375, 0.875, 0.1387], ["Ge", 0.625, 0.125, 0.1387], ["Ge", 0.875, 0.375, 0.1387], ["Ge", 0.625, 0.625, 0.1387], ["Ge", 0.875, 0.875, 0.1387], ["Ge", 0.0028, 0.9984, 0.0935], ["Ge", 0.2558, 0.2484, 0.0917], ["Ge", 0.0008, 0.5008, 0.0931], ["Ge", 0.2586, 0.7433, 0.0944], ["Ge", 0.504, 0.9994, 0.0924], ["Ge", 0.7536, 0.245, 0.093], ["Ge", 0.4995, 0.5017, 0.0907], ["Ge", 0.7448, 0.7531, 0.0911], ["Ge", 0.1347, 0.3802, 0.0478], ["Ge", 0.3886, 0.1277, 0.0453], ["Ge", 0.14, 0.8763, 0.0531], ["Ge", 0.3736, 0.6253, 0.0417], ["Ge", 0.6314, 0.3752, 0.0479], ["Ge", 0.8773, 0.1167, 0.0459], ["Ge", 0.6219, 0.8797, 0.0418], ["Ge", 0.8777, 0.6325, 0.0478], ["Ge", 0.9895, 0.2688, 0.009], ["Ge", 0.2605, 0.9969, 0.0056], ["Ge", 0.0328, 0.7388, 0.0099], ["Ge", 0.2272, 0.5192, 0.9968], ["Ge", 0.5387, 0.2311, 0.0003], ["Ge", 0.7463, 0.0086, 0.9957], ["Ge", 0.4691, 0.7797, 0.9955], ["Ge", 0.7699, 0.4882, 0.0048], ["O", 0.8004, 0.8777, 0.5677], ["O", 0.3823, 0.2856, 0.6625], ["O", 0.3581, 0.6014, 0.785], ["O", 0.7762, 0.7648, 0.7457], ["Be", 0.0508, 0.8332, 0.6554], ["Be", 0.0367, 0.4471, 0.6157], ["Be", 0.7147, 0.6315, 0.739], ["Be", 0.7246, 0.8758, 0.8383], ["Be", 0.1846, 0.8073, 0.861], ["Be", 0.7069, 0.3658, 0.6426], ["Be", 0.4425, 0.4229, 0.8349], ["O", 0.0025, 0.0869, 0.7142], ["O", 0.0477, 0.0734, 0.5944], ["O", 0.1539, 0.1706, 0.8926], ["Be", 0.8632, 0.7997, 0.5349], ["Be", 0.7497, 0.2295, 0.7905], ["O", 0.6951, 0.5672, 0.87], ["O", 0.9751, 0.4692, 0.6609], ["Be", 0.4609, 0.3886, 0.6763], ["O", 0.1699, 0.3787, 0.6342], ["Be", 0.5989, 0.8175, 0.6641], ["O", 0.2115, 0.7463, 0.7488], ["Be", 0.6191, 0.1657, 0.9252], ["O", 0.1085, 0.5484, 0.5897], ["O", 0.4199, 0.2577, 0.5282], ["O", 0.1857, 0.1437, 0.6659], ["O", 0.995, 0.8161, 0.9631], ["O", 0.275, 0.1832, 0.5934], ["O", 0.6525, 0.2753, 0.509], ["O", 0.3269, 0.5623, 0.6234], ["O", 0.5805, 0.6824, 0.6571], ["Be", 0.4644, 0.0066, 0.8849], ["O", 0.7596, 0.3483, 0.8215], ["Be", 0.7123, 0.6233, 0.5414], ["O", 0.7981, 0.3585, 0.6872], ["O", 0.8316, 0.7647, 0.8297], ["O", 0.1097, 0.2642, 0.7925], ["Be", 0.6886, 0.2986, 0.7067], ["Be", 0.5898, 0.1457, 0.7722], ["Be", 0.047, 0.3459, 0.7599], ["Be", 0.5329, 0.7825, 0.7439], ["O", 0.5188, 0.2597, 0.9444], ["Be", 0.2556, 0.2621, 0.642], ["Be", 0.2377, 0.4792, 0.6002], ["Be", 0.4978, 0.6288, 0.6921], ["Be", 0.8854, 0.0791, 0.7412], ["Be", 0.0755, 0.6801, 0.588], ["Be", 0.6608, 0.53, 0.8238], ["O", 0.4428, 0.8172, 0.7784], ["O", 0.884, 0.3856, 0.9882], ["O", 0.1854, 0.8671, 0.905], ["O", 0.5077, 0.4645, 0.5103], ["Be", 0.2369, 0.8511, 0.6052], ["Be", 0.3621, 0.6905, 0.6275], ["O", 0.9471, 0.4315, 0.7755], ["Be", 0.2728, 0.4836, 0.7894], ["O", 0.3436, 0.0418, 0.9047], ["O", 0.9788, 0.6723, 0.7696], ["O", 0.8783, 0.1763, 0.5602], ["O", 0.3067, 0.4103, 0.4754], ["Be", 0.2686, 0.1226, 0.8758], ["O", 0.0778, 0.8104, 0.8289], ["O", 0.0715, 0.4797, 0.5074], ["O", 0.1181, 0.7849, 0.6145], ["Be", 0.787, 0.4427, 0.5827], ["O", 0.7943, 0.0065, 0.8588], ["Be", 0.8235, 0.445, 0.7928], ["O", 0.1611, 0.0861, 0.9795], ["Be", 0.0545, 0.9074, 0.9211], ["O", 0.178, 0.7399, 0.5065], ["Be", 0.836, 0.5016, 0.6708], ["O", 0.6541, 0.1326, 0.9796], ["O", 0.4446, 0.9753, 0.8326], ["O", 0.5691, 0.8745, 0.7095], ["O", 0.1383, 0.905, 0.6844], ["O", 0.0171, 0.2569, 0.9524], ["O", 0.955, 0.8417, 0.4951], ["O", 0.3555, 0.7121, 0.6808], ["Be", 0.0476, 0.7516, 0.5134], ["Be", 0.474, 0.9906, 0.705], ["O", 0.327, 0.3719, 0.8052], ["Be", 0.0349, 0.1201, 0.8766], ["Be", 0.5738, 0.0031, 0.5494], ["O", 0.803, 0.6053, 0.6995], ["Be", 0.8438, 0.6969, 0.7853], ["O", 0.5414, 0.4912, 0.8052], ["Be", 0.0566, 0.9394, 0.8074], ["Be", 0.3142, 0.5644, 0.6748], ["Be", 0.8537, 0.9456, 0.6791], ["Be", 0.3961, 0.0775, 0.8038], ["Be", 0.5843, 0.5776, 0.9414], ["Be", 0.8813, 0.088, 0.833], ["O", 0.7882, 0.95, 0.9471], ["Be", 0.406, 0.8489, 0.8454], ["O", 0.9984, 0.041, 0.9185], ["O", 0.8486, 0.0212, 0.6381], ["O", 0.5894, 0.3206, 0.6706], ["O", 0.7128, 0.2262, 0.8906], ["O", 0.1511, 0.526, 0.7773], ["O", 0.4359, 0.5061, 0.6962], ["Be", 0.4949, 0.2105, 0.6648], ["O", 0.6773, 0.6824, 0.5829], ["Be", 0.9364, 0.3343, 0.6757], ["Be", 0.1886, 0.6088, 0.7384], ["O", 0.6117, 0.6278, 0.4652], ["Be", 0.9417, 0.1108, 0.6234], ["Be", 0.5321, 0.2009, 0.5138], ["O", 0.8006, 0.9853, 0.7239], ["Be", 0.0183, 0.5454, 0.7769], ["Be", 0.5582, 0.7965, 0.9063], ["O", 0.1874, 0.2573, 0.5122], ["O", 0.2813, 0.4117, 0.556], ["Be", 0.1141, 0.4338, 0.6796], ["Be", 0.3447, 0.6279, 0.8365], ["O", 0.9437, 0.856, 0.8925], ["O", 0.5474, 0.0669, 0.5036], ["Be", 0.3626, 0.5095, 0.9153], ["Be", 0.7532, 0.6958, 0.8735], ["Be", 0.0971, 0.1401, 0.9384], ["Be", 0.0788, 0.1856, 0.6938], ["O", 0.9821, 0.6806, 0.5497], ["O", 0.5656, 0.6486, 0.7397], ["Be", 0.2405, 0.0007, 0.6717], ["Be", 0.7914, 0.5303, 0.9068], ["O", 0.5683, 0.8638, 0.5462], ["Be", 0.4538, 0.8682, 0.573], ["O", 0.1113, 0.6198, 0.9877], ["Be", 0.2426, 0.2639, 0.8083], ["O", 0.5202, 0.0802, 0.6656], ["O", 0.9327, 0.4241, 0.5785], ["O", 0.3683, 0.8875, 0.4847], ["Be", 0.2902, 0.2597, 0.5512], ["Be", 0.9109, 0.7643, 0.9279], ["O", 0.3, 0.1478, 0.8252], ["Be", 0.8296, 0.3022, 0.8707], ["O", 0.5488, 0.716, 0.9498], ["O", 0.738, 0.501, 0.6291], ["Be", 0.9499, 0.7964, 0.8493], ["Be", 0.1942, 0.4073, 0.5152], ["Be", 0.7257, 0.8947, 0.7498], ["Be", 0.0114, 0.528, 0.5513], ["O", 0.4364, 0.8479, 0.895], ["Be", 0.7468, 0.1832, 0.574], ["Be", 0.6299, 0.4105, 0.5233], ["O", 0.7454, 0.3059, 0.5982], ["Be", 0.3174, 0.9109, 0.9193], ["O", 0.7069, 0.5251, 0.9546], ["Be", 0.8696, 0.9769, 0.9063], ["O", 0.4599, 0.0085, 0.5847], ["Be", 0.6719, 0.818, 0.5763], ["O", 0.4843, 0.0631, 0.7618], ["Be", 0.1661, 0.098, 0.6139], ["Be", 0.6348, 0.2814, 0.8503], ["O", 0.519, 0.3411, 0.8656], ["O", 0.3419, 0.9474, 0.7009], ["O", 0.8699, 0.3651, 0.4773], ["Be", 0.489, 0.5661, 0.7704], ["O", 0.2521, 0.9824, 0.6179], ["O", 0.0564, 0.3177, 0.7095], ["O", 0.8711, 0.1523, 0.7844], ["O", 0.9311, 0.2098, 0.8576], ["O", 0.2986, 0.7599, 0.8363], ["Be", 0.7647, 0.9681, 0.6031], ["O", 0.9241, 0.8214, 0.6767], ["O", 0.6609, 0.8016, 0.876], ["O", 0.3534, 0.8848, 0.974], ["O", 0.0409, 0.9033, 0.7615], ["Be", 0.8584, 0.7283, 0.7054], ["Be", 0.3906, 0.3949, 0.5201], ["O", 0.3642, 0.5302, 0.8661], ["Be", 0.0769, 0.7732, 0.7723], ["O", 0.4871, 0.4891, 0.9346], ["O", 0.026, 0.0517, 0.8293], ["Be", 0.5716, 0.0217, 0.6225], ["Be", 0.6652, 0.6194, 0.6255], ["Be", 0.0059, 0.1934, 0.8113], ["O", 0.1923, 0.5387, 0.6969], ["O", 0.2583, 0.4816, 0.9441], ["O", 0.6708, 0.2305, 0.7471], ["Be", 0.324, 0.7437, 0.781], ["O", 0.6427, 0.8965, 0.627], ["O", 0.5825, 0.0575, 0.8975], ["O", 0.3571, 0.7919, 0.5941], ["Be", 0.2825, 0.8205, 0.7042], ["O", 0.7235, 0.4888, 0.541], ["Be", 0.5218, 0.9385, 0.7907], ["Be", 0.9274, 0.3567, 0.939], ["O", 0.9497, 0.2425, 0.638], ["O", 0.0446, 0.0668, 0.5067], ["Be", 0.5148, 0.3677, 0.9142], ["Be", 0.9927, 0.1042, 0.5502], ["Be", 0.3453, 0.0648, 0.5972], ["Be", 0.0607, 0.9648, 0.7193], ["O", 0.6407, 0.1617, 0.8193], ["O", 0.6662, 0.075, 0.5824], ["O", 0.8657, 0.4101, 0.9011], ["Be", 0.6813, 0.0946, 0.8647], ["O", 0.7579, 0.567, 0.7858], ["O", 0.7762, 0.7126, 0.5104], ["Be", 0.8975, 0.2874, 0.5923], ["O", 0.6567, 0.9107, 0.7939], ["O", 0.8494, 0.6592, 0.9112]]}, "definitions": "The barrier for holes is the channel's valence edge less the insulator's, and that for electrons is the insulator's conduction edge less the channel's. By our own rule, the glass's valence edge passes over one filled level for every 20 anions, which in oxides usually puts it 0.2 to 0.7 eV under the highest, and with nitrogen can put it further. Its conduction edge passes over up to as many empty levels that are spread over fewer than ten atoms.", "run_times": ["r²SCAN and HSE06 on the channel's crystal in our DFT code (8 atoms): 44 s on 16 vCPUs (Intel Xeon).", "melt, quench and vibrations of the glass with PET-MAD, 6 runs (152 atoms): 3,662 to 5,825 s each on 4 vCPUs (AMD EPYC).", "r²SCAN relaxation of the glass in our DFT code, 6 runs (152 atoms): 61 to 230 s each on 16 vCPUs (AMD EPYC, Intel Xeon).", "levels of the glass in our DFT code, once with HSE06 and twice with dielectric-dependent PBE0, 6 runs (152 atoms): 126 to 235 s each on 16 vCPUs (AMD EPYC, Intel Xeon).", "melt and quench of the insulator on the channel with PET-MAD, 10 runs (290 atoms): 648 to 2,577 s each on 16 vCPUs (AMD EPYC, Intel Xeon).", "r²SCAN relaxation of the stack in our DFT code, 10 runs (290 atoms): 181 to 638 s each on 16 vCPUs (AMD EPYC, Intel Xeon)."]}